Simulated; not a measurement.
{"formula": "MgAuGa", "space_group": "P-62m", "property": "vacancy", "of": {"defect": "Au vacancy", "site": ["Au", "1a", 0, 0, 0], "charge": 0}, "method": {"name": "r²SCAN supercell, relaxed in a fixed cell", "program": "dft", "known_error": "In 25 pure metals the vacancy's energy was 0.3 eV from the measured one on average and up to 1.1 eV off; no alloy or metallic compound was checked, and of magnetic compounds only two oxides, whose O vacancies were 0.3 and 0.9 eV too high."}, "notes": ["It is in a supercell of 54 atoms that repeats every 10.0 Å.", "Its cell was run without spin, so no moment was looked for.", "In the compound the chemical potential of Au is at most its element's, and wherever it is lower, the vacancy costs less by as much.", "An element's sites are numbered in the order in which the structure lists them.", "The values leave out spin–orbit coupling."], "values": {"formation_energy_with_its_atom_put_in_its_element_eV": 1.48, "the_same_with_no_atom_moved_eV": 1.71, "element_as": "fcc Au (space group Fm-3m)", "change_of_net_moment_muB": null}, "structure": {"cell": {"a": 7.362, "c": 3.391}, "sites": [["Mg", "3f", 0.3824, 0, 0], ["Au", "1a", 0, 0, 0], ["Au", "2d", "1/3", "2/3", 0.5], ["Ga", "3g", 0.7177, 0, 0.5]], "relaxed_in": "r²SCAN", "starting_structure": "a measured one from the Crystallography Open Database"}, "ground_state": {"method": "r²SCAN", "program": "dft", "energy_above_hull_meV_per_atom": 0, "magnetic_order": "none"}, "notes_on_the_results": {"notes": ["Of the sites that DFT relaxed, the cheapest is Au1. The energy with no atom moved is rough, since it adds the gain by relaxing as found on the relaxation's coarser k-points.", "Relaxing moves the nearest atoms: 6 Ga by 0.18 Å inwards on average; 3 Mg by 0.06 Å outwards. The distances that shorten by 0.4 Å or more, to under 3.6 Å, are 3 Ga–Ga from 3.39 to 2.91 Å.", "The final run's finer k-points raised the vacancy's energy by 0.12 eV, which is included. A learned potential (PET-OMat) gave DFT its first guesses, and found no other low minimum by pushing the atoms around this vacancy. Also relaxed: Au2, 0.44 eV higher (its largest move is Mg's 0.08 Å). That comparison is only on the relaxation's coarser k-points."]}, "run_times": {"this_property": ["The learned potential PET-OMat, relaxations of a supercell with a vacancy (53 atoms, 2 defect positions): 48 s on 16 vCPUs (AMD EPYC).", "r²SCAN relaxation in a fixed cell, 3 runs (3×3×3 k-mesh, 4 steps): from 30 s to 41 s (both of those: 53 atoms) on 16 vCPUs (AMD EPYC), summing to 1.7 min.", "r²SCAN single point, 4 runs: from 17 s (53 atoms, 3×3×3 k-mesh) to 86 s (53 atoms, 175 k-points) on 16 vCPUs (AMD EPYC), summing to 2.8 min.", "r²SCAN single point (9 atoms, 162 k-points): 13 s on 4 vCPUs (AMD EPYC).", "Together these used 85 vCPU-minutes.", "Its runs, timed or not, include those on the perfect crystal, but not any shared ones behind its element's energy."]}}